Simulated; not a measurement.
{"conductor": "W (bcc)", "boundary": "Σ5 (210)[001] symmetric tilt boundary", "disorientation_deg": 36.9, "guest": "Cu", "series": ["The resistance that guests add to the Σ5 (210)[001] symmetric tilt boundary of W (bcc)", "The resistance that Cu adds to conductors' grain boundaries"], "method": "Landauer transmission at zero bias between two semi-infinite perfect crystals, from plane-wave PAW DFT in our DFT code, in r²SCAN, PBEsol, LAK (the meta-GGA of Lebeda, Aschebrock and Kümmel) and PBEsol+SOC (with spin–orbit coupling), all on one structure. The junction's potential comes from a slab of 277 atoms, with about 15 Å or more of each crystal, k-points that span 38 Å or more, a Gaussian smearing of 0.1 eV and no search for lower electronic states. Each crystal's potential comes from a bulk run of its own. The plane waves fade out smoothly around 450 eV in r²SCAN, 360 eV in PBEsol, 570 eV in LAK and 360 eV in PBEsol+SOC. The conductance per area, G, is averaged over the electrons' energies at 300 K, with the atoms at rest, and is summed over 472 inequivalent k-points in r²SCAN, which the program refined. With G₁ and G₂ the perfect crystals' ballistic conductances, the specific resistance is 1/G − (1/G₁ + 1/G₂)/2, a formula that takes the arriving electrons' directions to be randomised. 1 fΩ m² is 10⁻¹⁵ Ω m². Those sizes and methods are of the cell with 1.11 guests per nm². The clean boundary has the same cutoffs, in its own repeat.", "structure_found_by": "The clean boundary is flat, ordered and at 0 K. 7,752 trials on interatomic potentials, ranked by the learned potential PET-MAD, proposed its forms. r²SCAN relaxed the best in a periodic bicrystal, whose boundaries are about 13 Å apart, and this is the lowest that ended soundly, or the simplest that ties with it. It was then set between two perfect crystals at r²SCAN's lattice, which were held at the offset of that bicrystal's grains, and r²SCAN relaxed the 20 Å between them again, in a slab with about 7 Å or more of each. At 1.11 guests per nm², a learned potential proposed the guest's sites, r²SCAN relaxed 7 of them, and the lowest sound one was taken. Every cell was relaxed as a bicrystal with guests at one of its two boundaries, whose grains could part and slide, and then between perfect crystals as the clean one was. The guests are an ordered array, and not a random one. The dilute guest had no moment over 0.1 μB, so no cell has spin.", "tests": "On 15 ordered grain boundaries in 11 conductors, 25 Å of each crystal in the slab changed the resistance by at most 0.5%. Relaxing a region about 10 Å thicker around each of those boundaries changed its resistance by at most 2%. As a second code, SIESTA with TBtrans repeated 200 of our smaller ordered boundaries in PBEsol, on the same structures and by the same formula. Of those, 95 had a guest, and 183 were drawn at random. It gave no result on 2 more. Our DFT code's whole resistance differed from SIESTA's by a median 1.3%, and by at most 20%. In seven null tests, in which the guest was the host's own atom in a shaken supercell, the resistance came within 1.5% of the clean boundary's, and our margin for a real change is twice that. Without the refined run, what the guests add in the main method moved by a median 0.2% of the clean boundary's resistance, and by at most 3%, in 51 cells of 19 cases. A null test at copper's coherent twin was then 3.6% off, so without that run the margin is 7% at a boundary that reflects under a tenth.", "lab_check": "We found no usable measurement of what a known amount of an impurity adds to a boundary's resistance. On elemental metals' clean boundaries this method missed its lab check, as in earlier studies, since real polycrystals resisted up to several times as much.", "the_dilute_site": {"about": "In r²SCAN, PBEsol and RPBE, on r²SCAN's structures, scaled to each method's lattice, at a fixed length and at 0 K. A negative energy favours the boundary over the guest's lowest site in the bulk. In 20 tests, twice the area moved such an energy by about 0.04 eV on average (3 to 6% of the mean size), and by 0.2 eV at most. The lab check above isn't of these energies.", "sort": "in place of W", "distance_from_the_boundary's_plane_A": 0.61, "segregation_energy_eV": {"r²SCAN": -1.68, "PBEsol": -1.57, "RPBE": -1.46}}, "by_coverage": [{"guests_per_nm2": 1.11, "guests'_spacing_along_their_rows_and_between_those_A": [7.1, 12.7], "doubts": ["Some of these results are doubtful; see the notes after them."], "results": {"r²SCAN": {"specific_resistance_fOhm_m2": 1.44, "conductance_per_fOhm_m2": 0.3828, "perfect_crystal's_ballistic_conductance_per_fOhm_m2": 0.853, "percent_of_channels_reflected": 55.1, "program's_estimate_of_the_k_sum's_error_in_the_conductance_percent": 0.8}, "PBEsol": {"specific_resistance_fOhm_m2": 1.33, "conductance_per_fOhm_m2": 0.4167, "perfect_crystal's_ballistic_conductance_per_fOhm_m2": 0.934, "percent_of_channels_reflected": 55.4, "program's_estimate_of_the_k_sum's_error_in_the_conductance_percent": 0.7}, "LAK": {"specific_resistance_fOhm_m2": 1.66, "conductance_per_fOhm_m2": 0.3338, "perfect_crystal's_ballistic_conductance_per_fOhm_m2": 0.747, "percent_of_channels_reflected": 55.3, "program's_estimate_of_the_k_sum's_error_in_the_conductance_percent": 0.8}, "PBEsol+SOC": {"specific_resistance_fOhm_m2": 1.58, "conductance_per_fOhm_m2": 0.3521, "perfect_crystal's_ballistic_conductance_per_fOhm_m2": 0.792, "percent_of_channels_reflected": 55.6, "program's_estimate_of_the_k_sum's_error_in_the_conductance_percent": 0.9}}, "clean_boundary's_specific_resistance_fOhm_m2": {"r²SCAN": 1.42, "PBEsol": 1.33, "LAK": 1.59, "PBEsol+SOC": 1.59}, "added_resistance_fOhm_m2": {"r²SCAN": 0.02, "PBEsol": 0.0, "LAK": 0.07, "PBEsol+SOC": -0.01}, "added_as_percent_of_the_clean": {"r²SCAN": 2, "PBEsol": 0, "LAK": 4, "PBEsol+SOC": -1}, "agreement": "The change is within our margin of 3% in some of the methods.", "in_r²SCAN": {"guest's_neighbours_within_1.25_times_its_shortest_bonds_A": {"W": [2.47, 2.48, 2.53, 2.54, 2.54, 2.68, 2.68, 2.86, 2.88, 2.9]}, "widening_over_the_clean_boundary_A": -0.04, "grains'_slide_from_the_start_A": 0.15, "largest_change_in_a_distance_under_3.5_A_from_the_start_A": 0.06, "guest's_Bader_charge_e": -0.62}, "notes_on_the_results": {"doubts": ["In r²SCAN and PBEsol and LAK and PBEsol+SOC this cell or the clean one lacks the second, refined self-consistent run, so their difference is less sure.", "In the transmission's longer slab r²SCAN leaves a force of 0.14 eV/Å on a relaxed atom."]}}], "the_boundary": {"about": "In r²SCAN, for the clean boundary in the periodic bicrystal. A bond joins atoms within 3.83 Å. An atom is disturbed if its neighbours lie, as a root mean square, over a tenth of the shortest bond from their places in either grain.", "lattice_constants_A": [3.169, 3.169, 3.169], "energy_J_m2": 2.856, "excess_volume_A3_per_A2": 0.3, "repeat's_area_A2": 89.8, "the_boundary's_plane_is": "no mirror or glide plane", "disturbed_atoms_per_nm2": 36.7, "net_bonds_missing_per_nm2": 4.5, "shortest_distances_A": {"bicrystal": {"W–W": 2.52}, "bulk": {"W–W": 2.74}}}, "structure_at_1.11_guests_per_nm2": {"guest's_place_among_the_atoms_between_counted_from_0": 52, "repeat_in_the_plane_A": [[12.676, 0.0, 0.0], [0.0, 7.0861, 0.0]], "lower_crystal": {"fills_the_heights_below_A": 3.428, "vectors_A": [[3.169, 0.0, 0.0], [0.0, 7.0861, 0.0], [-1.5845, 2.1258, 0.7086]], "atoms_A": [["W", 8.733, 0.002, 6.617]]}, "atoms_between_A": [["W", 2.394, 5.672, 3.782], ["W", 5.563, 5.673, 3.777], ["W", 8.733, 5.673, 3.778], ["W", 11.902, 5.672, 3.782], ["W", 0.81, 0.712, 4.493], ["W", 3.977, 0.712, 4.491], ["W", 7.148, 0.711, 4.49], ["W", 10.319, 0.712, 4.492], ["W", 11.903, 2.83, 5.206], ["W", 2.393, 2.83, 5.205], ["W", 5.562, 2.83, 5.197], ["W", 8.734, 2.83, 5.197], ["W", 10.319, 4.963, 5.903], ["W", 0.81, 4.965, 5.904], ["W", 3.977, 4.963, 5.903], ["W", 7.148, 4.963, 5.904], ["W", 5.561, 0.004, 6.617], ["W", 8.735, 0.004, 6.618], ["W", 2.389, 0.003, 6.632], ["W", 11.906, 0.003, 6.633], ["W", 7.148, 2.115, 7.334], ["W", 3.977, 2.119, 7.335], ["W", 10.319, 2.119, 7.336], ["W", 0.809, 2.119, 7.334], ["W", 5.563, 4.243, 7.997], ["W", 8.733, 4.243, 7.998], ["W", 2.393, 4.25, 8.016], ["W", 11.902, 4.25, 8.017], ["W", 7.148, 6.391, 8.736], ["W", 3.966, 6.397, 8.732], ["W", 10.329, 6.396, 8.734], ["W", 0.809, 6.389, 8.761], ["W", 5.569, 1.399, 9.478], ["W", 8.726, 1.398, 9.48], ["W", 2.389, 1.403, 9.501], ["W", 11.905, 1.402, 9.504], ["W", 3.987, 3.544, 10.096], ["W", 10.307, 3.544, 10.096], ["W", 0.81, 3.559, 10.092], ["W", 7.147, 3.546, 10.107], ["W", 5.54, 5.697, 10.755], ["W", 8.753, 5.696, 10.759], ["W", 2.451, 5.682, 10.88], ["W", 11.849, 5.68, 10.887], ["W", 3.939, 0.708, 11.756], ["W", 7.146, 0.681, 11.772], ["W", 10.353, 0.703, 11.759], ["W", 0.807, 0.677, 11.785], ["W", 5.555, 2.918, 12.16], ["W", 8.736, 2.922, 12.16], ["W", 2.388, 3.021, 12.161], ["W", 11.902, 3.024, 12.162], ["Cu", 7.139, 5.029, 12.602], ["W", 4.818, 5.565, 13.285], ["W", 9.452, 5.569, 13.294], ["W", 2.153, 5.502, 13.443], ["W", 12.115, 5.502, 13.453], ["W", 7.143, 3.089, 14.24], ["W", 3.928, 3.125, 14.246], ["W", 10.356, 3.125, 14.246], ["W", 0.804, 3.081, 14.261], ["W", 5.552, 0.9, 14.704], ["W", 8.729, 0.901, 14.705], ["W", 2.393, 0.908, 14.735], ["W", 11.89, 0.91, 14.738], ["W", 7.14, 5.911, 15.347], ["W", 3.934, 5.916, 15.653], ["W", 10.346, 5.917, 15.659], ["W", 0.803, 5.926, 15.709], ["W", 5.547, 3.805, 16.268], ["W", 8.735, 3.805, 16.269], ["W", 2.37, 3.779, 16.321], ["W", 11.912, 3.78, 16.322], ["W", 7.14, 1.637, 16.913], ["W", 3.978, 1.644, 16.952], ["W", 10.304, 1.645, 16.954], ["W", 0.803, 1.642, 16.98], ["W", 5.578, 6.627, 17.645], ["W", 8.703, 6.627, 17.646], ["W", 2.391, 6.625, 17.711], ["W", 11.891, 6.625, 17.712], ["W", 7.14, 4.499, 18.356], ["W", 3.979, 4.486, 18.411], ["W", 10.302, 4.486, 18.413], ["W", 0.803, 4.481, 18.447], ["W", 5.562, 2.363, 19.067], ["W", 8.719, 2.363, 19.068], ["W", 2.392, 2.356, 19.098], ["W", 11.889, 2.356, 19.098], ["W", 7.14, 0.242, 19.78], ["W", 3.985, 0.243, 19.803], ["W", 10.296, 0.243, 19.803], ["W", 0.803, 0.243, 19.825], ["W", 11.888, 5.201, 20.524], ["W", 8.718, 5.202, 20.504], ["W", 5.562, 5.201, 20.504], ["W", 2.393, 5.2, 20.524], ["W", 0.802, 3.07, 21.235], ["W", 10.303, 3.071, 21.225], ["W", 7.14, 3.075, 21.209], ["W", 3.977, 3.071, 21.224], ["W", 2.391, 0.95, 21.933], ["W", 11.889, 0.95, 21.933], ["W", 8.719, 0.952, 21.921], ["W", 5.56, 0.952, 21.921], ["W", 3.976, 5.912, 22.643], ["W", 0.802, 5.912, 22.65], ["W", 10.303, 5.912, 22.643], ["W", 7.14, 5.912, 22.639]], "upper_crystal": {"fills_the_heights_above_A": 22.993, "vectors_A": [[-3.169, 0.0, 0.0], [0.0, -7.0861, 0.0], [1.5845, -2.1258, 0.7086]], "atoms_A": [["W", 10.308, 0.242, 19.804]]}}, "run_times": ["r²SCAN relaxation between two leads, in our DFT code (189 atoms): 26 s on one H200.", "r²SCAN relaxation of a bicrystal and its third vector, in our DFT code, 2 runs (146 atoms): 124 to 206 s each on 32 vCPUs (AMD EPYC, Intel Xeon).", "r²SCAN relaxation between two leads, in our DFT code (189 atoms): 598 s on 32 vCPUs (AMD EPYC 9755).", "r²SCAN transmission in our DFT code (277 atoms): 579 s on one H100.", "PBEsol transmission in our DFT code, 2 runs (277 atoms): 550 to 742 s each on one H100.", "LAK transmission in our DFT code, 2 runs (277 atoms): 703 to 870 s each on one H100.", "PBEsol+SOC transmission in our DFT code, 2 runs (277 atoms): 5,214 to 5,395 s each on one H100.", "r²SCAN transmission in our DFT code (277 atoms): 7,862 s on 32 vCPUs (AMD EPYC)."]}